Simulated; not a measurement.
{"formula": "C10H18", "space_group": "P2_1/c", "property": "spin–orbit splittings at the band edges", "method": {"name": "r²SCAN with spin–orbit coupling", "program": "dft", "known_error": "In our tests on 11 semiconductors with no atom heavier than tellurium, r²SCAN's split-off energies were typically 5% under the measured ones (in Carrier and Wei, arXiv:cond-mat/0403409), while its gaps are usually too narrow, and its spin splittings have had only one test against measurement (Sakano et al., arXiv:1205.3005)."}, "notes": ["The bands, and so the gap, were made self-consistent with spin–orbit coupling, with no atom moved.", "The crystal has an inversion, which with time reversal keeps every level twofold, so no band's spins are split.", "Coordinates of k are in the reciprocal axes of the conventional cell.", "The remaining notes are on the crystal's structure and ground state.", "In a crystal of molecules, the gap in r²SCAN+rVV10 was typically 35 to 45% narrower than by G₀W₀ in our tests."], "structure": {"cell": {"a": 11.499, "b": 4.774, "c": 8.469, "beta": 106.59}, "sites": [["C", "4e", 0.0628, 0.061, 0.0096], ["C", "4e", 0.1253, 0.5641, 0.3901], ["C", "4e", 0.2521, 0.0569, 0.9106], ["C", "4e", 0.3149, 0.5826, 0.3], ["C", "4e", 0.4136, 0.7407, 0.3527], ["H", "4e", 0.0555, 0.2111, 0.4922], ["H", "4e", 0.0689, 0.5319, 0.2631], ["H", "4e", 0.12, 0.0275, 0.1361], ["H", "4e", 0.1328, 0.7084, 0.9083], ["H", "4e", 0.2441, 0.2824, 0.8842], ["H", "4e", 0.2738, 0.5547, 0.168], ["H", "4e", 0.3067, 0.0345, 0.0391], ["H", "4e", 0.4559, 0.6564, 0.7691], ["H", "4e", 0.4566, 0.7304, 0.9836]], "relaxed_in": "r²SCAN+rVV10", "starting_structure": "a measured one from the Crystallography Open Database"}, "values": {"r²SCAN_gap_without_the_coupling_eV": 4.96, "r²SCAN_gap_with_the_coupling_eV": 4.95, "valence_top_at": "near k = (0.5, 0.46, 0)", "conduction_bottom_at": "near k = (0.25, 0, −0.46)", "valence_spin_splitting_meV": 0, "valence_spin_splitting_coefficient_α_eV_Å": 0, "conduction_spin_splitting_meV": 0, "conduction_spin_splitting_coefficient_α_eV_Å": 0}, "ground_state": {"method": "r²SCAN+rVV10", "program": "dft", "energy_above_hull_meV_per_atom": 109, "magnetic_order": "none"}, "notes_on_the_results": {"notes": ["Without the coupling, neither edge is a threefold level that lies clear of the other bands, so no split-off energy is given.", "The remaining notes are on the crystal's structure and ground state.", "Its volume ends 8% smaller than in the measured structure from which it began. The calculation leaves out thermal and zero-point expansion."]}, "run_times": {"this_property": ["r²SCAN single point, 2 runs (56 atoms): 4 s (24 k-points) and 9 s (96 k-points) on 16 vCPUs (AMD EPYC).", "r²SCAN single point with band energies, 3 runs (56 atoms, 24 k-points): from 7 s (bands at 36 k-points) to 16 s (bands at 74 k-points) on 16 vCPUs (AMD EPYC), summing to 30 s.", "r²SCAN+SOC single point with band energies (56 atoms, 24 k-points, with a search for the band edges over many further k-points): 20 s on 16 vCPUs (AMD EPYC).", "Together these used 17 vCPU-minutes."]}}